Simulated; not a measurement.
{"material": "amorphous Ti₅₅Zr₂₃Si₁₇B₅", "family": "amorphous metals", "design": {"base": "Ti", "second": "Si", "second_percent": 17, "third": "Zr", "third_percent": 23, "fourth": "B", "fourth_percent": 5}, "nominal_atomic_percent": {"B": 5.0, "Si": 17.0, "Ti": 55.0, "Zr": 23.0}, "method": "One cell of this glass, which learned potentials quenched from the melt and DFT then relaxed. One cell's values scatter about the glass's. So fast a quench leaves more disorder than a real glass has, and the composition may really crystallise or unmix. VASP then calculated the cells in r²SCAN at one k-point, without spin. A cell counts as relaxed if no force is over 0.15 eV/Å. For the moduli, our DFT code relaxed the atoms of this cell further, to a tolerance of 0.01 eV/Å, in r²SCAN at one k-point, at VASP's volume and with spin treated as in VASP. No atom moved by more than 0.03 Å. Our DFT code then relaxed the atoms again under each of six strains, at ±1%. A cell gives no moduli if an atom then moves by over 0.15 Å. One k-point is coarse for a metal, so a finer mesh could move the moduli either way. The moduli are Voigt's averages, an upper bound. Neighbours are counted within the mean of their solid-angle shells (but within 0.4 Å of the sum of their covalent radii for a pair of B or P with B, Si, P or Ge), and their means are over the atoms. The mean bond length averages each kind of bond's median. The formation energy is from the elements' crystals and molecules, whose runs had their own cutoff and k-meshes, with no correction.", "check_against_measurements": {"summary": "Against measurements on amorphous metals, this method's mean error, and its root-mean-square error in a change, were: density 3% high and 9% (31 cases); Young's modulus 9% low and 17% (58 cases, and 2 with no value). Over amorphous materials of all sorts, they were 1% high and 2% for 50 bond lengths, and 1% high and 13% for 53 coordination numbers. No formation energy or thermal conductivity was compared. Magnetisations were compared almost only for alloys rich in Fe, Co and Ni. The spins start parallel, so a dilute alloy can keep a moment here and really be no ferromagnet, as Co₄₅Y₅₅ did, with 0.12 T. Moduli for which DFT relaxed the atoms under strain, as here, weren't compared with measurements. In those that were, a learned potential proposed how the atoms shift, which relaxes them less fully, and so gives stiffer values. So this record's method is probably further below measured moduli, on average, than that comparison shows.", "properties": {"density": {"bar": "missed, with an error in a change of 9%, against a bar of 5.5% and 80% for predicting no change", "least_change_taken_as_resolved": "10%"}, "Young's modulus": {"bar": "unchecked", "least_change_taken_as_resolved": "22%"}}}, "atoms_in_the_cell": {"B": 4, "Si": 17, "Ti": 54, "Zr": 23}, "density_g_per_cm3": 5.025, "youngs_modulus_gpa": 105.295, "mean_coordination": 11.694, "mean_bond_length_angstrom": 2.905, "formation_energy_ev_per_atom": -0.256, "bulk_modulus_gpa": 115.541, "shear_modulus_gpa": 39.053, "failures": [], "structure_from_the_learned_potential": {"cubic_cell_side_angstrom": 11.995, "positions_angstrom": {"B": [[10.154, 7.553, 6.269], [1.751, 7.032, 2.695], [11.403, 9.02, 2.642], [8.437, 7.09, 9.366]], "Si": [[10.799, 1.441, 7.809], [2.863, 11.958, 2.637], [0.055, 6.505, 10.716], [4.692, 3.195, 1.749], [4.541, 3.56, 5.873], [3.4, 5.938, 8.597], [8.096, 11.795, 10.058], [7.95, 11.658, 1.671], [3.817, 11.172, 7.6], [10.121, 4.217, 2.311], [2.13, 3.014, 8.17], [5.522, 2.199, 4.198], [7.262, 11.25, 5.95], [11.621, 1.408, 0.059], [11.826, 10.039, 4.342], [6.715, 8.312, 1.819], [4.651, 0.399, 11.531]], "Ti": [[4.632, 3.473, 8.371], [2.148, 9.815, 5.875], [7.196, 1.538, 0.042], [1.429, 7.417, 7.373], [9.981, 11.323, 3.048], [9.697, 8.508, 4.238], [0.603, 4.953, 8.738], [4.801, 4.894, 3.738], [5.826, 9.019, 6.022], [9.798, 5.076, 9.625], [2.655, 4.231, 10.465], [10.393, 11.144, 8.796], [5.327, 0.635, 2.03], [3.211, 1.061, 9.481], [0.381, 7.608, 4.549], [3.148, 10.514, 0.551], [1.094, 0.186, 7.632], [7.668, 0.906, 4.039], [4.446, 6.936, 10.84], [6.397, 8.08, 8.706], [2.197, 7.778, 10.103], [0.434, 2.214, 9.719], [9.508, 1.801, 1.53], [6.435, 10.679, 8.306], [9.74, 7.162, 11.418], [9.763, 3.722, 7.311], [5.996, 1.084, 9.487], [8.428, 6.377, 2.057], [11.047, 6.711, 2.072], [2.473, 4.92, 6.321], [7.443, 3.332, 8.805], [5.229, 6.063, 6.596], [9.833, 2.508, 4.414], [7.076, 7.444, 11.455], [10.658, 7.447, 8.605], [2.08, 9.451, 3.079], [9.864, 11.353, 11.803], [5.744, 1.272, 6.797], [5.786, 5.526, 1.024], [9.338, 9.095, 1.408], [5.026, 3.047, 11.177], [4.223, 9.977, 10.04], [11.439, 9.361, 6.805], [1.67, 9.831, 8.553], [7.46, 10.055, 3.683], [8.233, 1.024, 7.622], [11.564, 5.754, 6.529], [3.116, 1.5, 6.508], [3.854, 8.481, 7.813], [8.595, 9.183, 6.979], [11.478, 9.171, 10.467], [8.318, 6.304, 7.196], [8.701, 9.277, 9.952], [4.847, 9.859, 2.876]], "Zr": [[2.405, 1.834, 0.5], [6.78, 7.014, 4.262], [0.945, 11.472, 10.708], [2.7, 5.106, 1.332], [0.767, 4.959, 3.699], [4.032, 7.841, 1.439], [0.093, 2.212, 2.673], [0.922, 8.238, 0.762], [8.414, 4.425, 11.947], [6.419, 10.338, 11.929], [7.387, 3.515, 2.619], [7.23, 3.805, 5.747], [11.741, 4.132, 0.039], [0.362, 2.851, 6.097], [3.381, 7.331, 4.551], [10.049, 11.771, 5.757], [2.871, 2.603, 3.745], [6.421, 5.485, 9.59], [0.302, 11.201, 1.605], [9.607, 2.079, 10.251], [4.554, 11.591, 4.87], [1.06, 0.297, 4.676], [9.677, 5.524, 4.66]]}}, "structure_relaxed_by_dft": {"cubic_cell_side_angstrom": 11.98, "positions_angstrom": {"B": [[10.134, 7.535, 6.227], [1.883, 6.988, 2.791], [11.381, 8.957, 2.666], [8.414, 7.004, 9.45]], "Si": [[10.806, 1.464, 7.824], [2.863, 11.876, 2.62], [0.292, 6.494, 10.428], [4.695, 3.148, 1.688], [4.497, 3.695, 5.803], [3.75, 6.145, 8.631], [8.064, 11.766, 10.027], [7.908, 11.632, 1.646], [3.817, 11.28, 7.608], [10.085, 4.153, 2.332], [2.086, 2.976, 8.129], [5.481, 2.187, 4.227], [7.242, 11.273, 5.907], [11.58, 1.42, 0.12], [11.801, 9.995, 4.353], [6.754, 8.298, 1.794], [4.596, 0.367, 11.521]], "Ti": [[4.581, 3.541, 8.287], [2.145, 9.894, 5.878], [7.131, 1.582, 0.043], [1.374, 7.305, 7.783], [9.954, 11.259, 3.029], [9.637, 8.501, 4.235], [0.22, 4.672, 8.605], [4.732, 4.925, 3.609], [5.914, 8.981, 5.981], [9.653, 5.011, 9.625], [2.443, 4.584, 10.266], [10.394, 11.149, 8.799], [5.316, 0.61, 2.022], [3.177, 1.085, 9.477], [0.35, 7.526, 4.58], [3.081, 10.36, 0.486], [1.102, 0.228, 7.619], [7.643, 0.926, 4.007], [4.558, 7.033, 10.973], [6.274, 8.078, 8.806], [2.406, 8.054, 10.273], [0.45, 2.205, 9.807], [9.441, 1.773, 1.553], [6.467, 10.673, 8.232], [9.945, 7.078, 11.401], [9.681, 3.704, 7.271], [5.962, 1.081, 9.476], [8.413, 6.314, 2.037], [10.983, 6.693, 2.198], [2.42, 4.951, 6.498], [7.352, 3.268, 8.772], [5.335, 6.127, 6.593], [9.791, 2.45, 4.427], [7.23, 7.396, 11.459], [10.542, 7.424, 8.568], [2.053, 9.368, 3.094], [9.841, 11.325, 11.759], [5.811, 1.381, 6.789], [5.82, 5.46, 0.969], [9.374, 8.995, 1.373], [4.846, 3.028, 11.072], [4.321, 10.097, 9.972], [11.417, 9.328, 6.821], [1.682, 9.854, 8.54], [7.419, 10.072, 3.666], [8.251, 1.012, 7.579], [11.593, 5.735, 6.527], [3.174, 1.556, 6.441], [3.876, 8.601, 7.699], [8.579, 9.219, 6.934], [11.596, 9.13, 10.416], [8.23, 6.386, 7.179], [8.736, 9.215, 9.895], [4.85, 9.815, 2.884]], "Zr": [[2.351, 1.813, 0.499], [6.718, 6.962, 4.192], [0.938, 11.51, 10.683], [2.733, 5.043, 1.227], [0.844, 4.95, 3.646], [4.06, 7.765, 1.601], [0.077, 2.184, 2.706], [0.861, 7.967, 0.814], [8.417, 4.379, 11.91], [6.42, 10.304, 11.883], [7.359, 3.502, 2.622], [7.201, 3.896, 5.723], [11.7, 4.219, 0.043], [0.314, 2.851, 6.021], [3.4, 7.354, 4.696], [10.063, 11.735, 5.74], [2.861, 2.605, 3.695], [6.417, 5.452, 9.593], [0.299, 11.105, 1.603], [9.589, 2.071, 10.261], [4.576, 11.556, 4.893], [1.059, 0.284, 4.676], [9.685, 5.51, 4.658]]}}, "run_times": ["tight r²SCAN relaxation in our DFT code, 6 runs (98 to 102 atoms): 22 to 352 s each on 16 vCPUs (AMD EPYC).", "r²SCAN relaxations in our DFT code at a strain of each sign, 29 runs (98 to 102 atoms): 55 to 203 s each on 16 vCPUs (AMD EPYC, Intel Xeon)."]}